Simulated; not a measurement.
{"formula": "Hf2SiAsTe2", "space_group": "P-4m2", "property": "relaxed structure and formation energy", "method": {"name": "r²SCAN+rVV10", "program": "dft", "known_error": "On layered crystals in our tests, it missed measured formation enthalpies by 0.08 eV per atom and volumes by 1.9% on average. Its competing phases and elements may have used any of our builds. Put on one zero, their energies agreed within 0.13 meV per atom in nine of ten, but about one magnetic run in fifty ended in another state."}, "notes": ["A learned potential took the relaxation's first steps, and DFT finished it. No distortion of lower symmetry was looked for, except any that an order of spins or orbitals brings, so the crystal may be unstable against one.", "The values with spin–orbit coupling rest on a further run, with no atom moved. All the others leave it out.", "The hull is built from a list of measured and predicted phases of these elements, in the same method. Most of those were relaxed by a learned potential and then loosely by DFT, which in a few left the potential's cell as it was.", "In our tests the cohesive energies of 22 transition metals missed by 0.4 eV per atom on average, and a compound carries its elements' errors in proportion.", "The states at the Fermi level are averaged over about 0.1 eV.", "Our list of phases has no other structure of this formula, so none was compared."], "values": {"formation_energy_eV_per_atom": -0.847, "energy_above_hull_meV_per_atom": 40, "cohesive_energy_eV_per_atom": 5.22, "band_gap_eV": 0.0, "states_at_fermi_level_per_eV_per_atom": 0.21, "unenhanced_sommerfeld_coefficient_mJ_per_K2_per_mol_of_atoms": 0.49, "density_g_per_cm3": 8.63, "volume_Å3_per_atom": 22.93, "magnetic_order": "none", "formation_energy_with_spin_orbit_eV_per_atom": -0.841, "band_gap_with_spin_orbit_eV": 0.0, "states_at_fermi_level_with_spin_orbit_per_eV_per_atom": 0.21, "dimensions_of_bonding": 2, "is_polar": false, "nearest_neighbours_Å": {"Si–As": 2.62, "Hf–Si": 2.76, "Hf–Te": 2.96}, "neighbours": {"Hf": "2 Si at 2.76 Å, 2 As at 2.76 Å, 4 Te at 2.96 Å and 4 Hf at 3.71 Å [HfAs₂Te₄ trigonal prism]", "Si": "4 As at 2.62 Å and 4 Hf at 2.76 Å", "As": "4 Si at 2.62 Å and 4 Hf at 2.76 Å", "Te": "4 Hf at 2.96 Å"}, "shortest_distances_of_other_pairs_Å": {"Si–Si": 3.71}, "lowest_mixture_of_other_formulas": [{"formula": "Hf2AsTe2", "space_group": "R-3m", "share_of_atoms": 0.833, "formation_energy_eV_per_atom": -1.065, "structure_is_from": "Alexandria"}, {"formula": "Si", "share_of_atoms": 0.167}], "energy_above_that_mixture_meV_per_atom": 40}, "structure": {"cell": {"a": 3.71, "c": 9.997}, "sites": [["Hf", "2g", 0, 0.5, 0.204], ["Si", "1a", 0, 0, 0], ["As", "1b", 0.5, 0.5, 0], ["Te", "2g", 0, 0.5, 0.6586]], "relaxed_in": "r²SCAN+rVV10", "before_relaxation": {"source": "a calculated one, made by putting other elements into a structure from the Materials Project or the Crystallography Open Database and relaxing it with the learned potential PET-OMat", "space_group": "P-4m2", "cell": {"a": 3.727, "c": 10.27}, "sites": [["Hf", "2g", 0, 0.5, 0.2013], ["Si", "1a", 0, 0, 0], ["As", "1b", 0.5, 0.5, 0], ["Te", "2g", 0, 0.5, 0.6647]]}}, "notes_on_the_results": {"notes": ["Through its 2 As and 4 Te, Hf shares faces with 2 Hf, edges with 2 Hf and 2 Si, and corners with 8 Hf (Hf–As/Te–Hf 123 to 125°) and 4 Si. Through its 4 As, Si shares edges with 4 Hf and 4 Si, and corners with 8 Hf and 4 Si (Si–As–Si 180°).", "The strongest bonds, judged by their lengths, form layers, and the shortest contact between those is Te–Te at 4.11 Å.", "The formation energy is relative to hcp Hf, diamond Si, grey As and trigonal Te.", "No lower state came from starting with parallel spins."]}, "run_times": {"relaxation_and_ground_state": ["r²SCAN+rVV10 single point, 4 runs (6 atoms): from 10 s (256 k-points, light settings) to 21 s (256 k-points, spin-polarised, light settings) on 4 vCPUs (AMD EPYC), summing to 62 s.", "r²SCAN+rVV10 relaxation (6 atoms, 294 k-points, 8 steps): 38 s on 4 vCPUs (AMD EPYC).", "r²SCAN+rVV10 relaxation (6 atoms, 845 k-points, 6 steps): 18 s on 16 vCPUs (AMD EPYC).", "r²SCAN+rVV10 single point with band energies (6 atoms, 324 k-points, bands at 164 k-points): 10 s on 16 vCPUs (AMD EPYC).", "r²SCAN+rVV10 single point with density of states (6 atoms, 128 k-points, 1,024-point k-mesh for the density of states): 22 s on 4 vCPUs (AMD EPYC).", "r²SCAN+rVV10+SOC single point with density of states (6 atoms, 128 k-points, 1,024-point k-mesh for the density of states): 24 s on 16 vCPUs (AMD EPYC).", "Together these used 22 vCPU-minutes."]}}